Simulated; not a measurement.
{"formula": "AgIrF6", "space_group": "R-3", "property": "relaxed structure and formation energy", "method": {"name": "r²SCAN", "program": "Our DFT code, and our DFT code for spin–orbit coupling, in r²SCAN's locally collinear form", "known_error": "On oxides and halides in our tests, it missed measured formation enthalpies by 0.07 eV per atom and volumes by 1% on average. Its competing phases and elements may have used any of our builds. Put on one zero, their energies agreed within 0.13 meV per atom in nine of ten, but about one magnetic run in fifty ended in another state."}, "notes": ["A learned potential took the relaxation's first steps, and DFT finished it. No distortion of lower symmetry was looked for, except any that an order of spins or orbitals brings, so the crystal may be unstable against one.", "The values with spin–orbit coupling rest on a further run, with no atom moved and the spins started along c. All the others leave it out. In our tests on six compounds, our DFT code and VASP differed by 0.01 eV per atom on average in the coupling's effect on the formation energy.", "The hull is built from a list of measured and predicted phases of these elements, in the same method. Most of those were relaxed by a learned potential and then loosely by DFT, which in a few left the potential's cell as it was.", "In our tests the cohesive energies of 22 transition metals missed by 0.4 eV per atom on average, and a compound carries its elements' errors in proportion.", "The formation energy is relative to fcc Ag, fcc Ir and F₂ molecules.", "Our list of phases has no other structure of this formula, so none was compared.", "Its gap is called direct or indirect in the zone of the magnetic cell, which is twice as large as the crystal's primitive cell and folds its bands.", "Its two gaps alone don't show whether spin–orbit coupling has inverted the bands.", "The magnetic orders were compared without spin–orbit coupling, which is strong on Ir, and can change which is lowest.", "r²SCAN can choose the wrong magnetic order, or give one to a crystal that really has none."], "caution": "Some of these results are doubtful; see the notes after them.", "values": {"formation_energy_eV_per_atom": -1.607, "energy_above_hull_meV_per_atom": 0, "cohesive_energy_eV_per_atom": 3.51, "band_gap_eV": 0.25, "gap_is_direct": true, "least_direct_gap_eV": 0.25, "density_g_per_cm3": 5.92, "volume_Å3_per_atom": 14.51, "magnetic_order": "antiferromagnetic", "kind_of_order_is_decided_in_this_method": null, "net_moment_μB_per_formula_unit": 0.0, "formation_energy_with_spin_orbit_eV_per_atom": -1.633, "band_gap_with_spin_orbit_eV": 0.15, "dimensions_of_bonding": 3, "is_polar": false, "nearest_neighbours_Å": {"Ir–F": 1.9, "Ag–F": 2.36}, "neighbours": {"Ag": "6 F at 2.36 Å [AgF₆ octahedron]", "Ir": "6 F at 1.90 Å [IrF₆ octahedron]", "F": "1 Ir at 1.90 Å and 1 Ag at 2.36 Å (Ir–F–Ag 132°)"}, "shortest_distances_of_other_pairs_Å": {"Ag–Ir": 3.9}, "lowest_mixture_of_other_formulas": [{"formula": "AgIrF7", "space_group": "Pnma", "share_of_atoms": 0.562, "formation_energy_eV_per_atom": -1.564, "structure_is_from": "the Materials Project"}, {"formula": "AgIrF5", "space_group": "C2/c", "share_of_atoms": 0.438, "formation_energy_eV_per_atom": -1.556, "structure_is_by_analogy": true}], "energy_above_that_mixture_meV_per_atom": -46}, "structure": {"cell": {"a": 5.176, "c": 15.009}, "sites": [["Ag", "3a", 0, 0, 0], ["Ir", "3b", 0, 0, 0.5], ["F", "18f", 0.0232, 0.3099, 0.4263]], "relaxed_in": "r²SCAN", "before_relaxation": {"source": "a calculated one, made by putting other elements into a structure from the Materials Project or the Crystallography Open Database and relaxing it with the learned potential PET-OMat", "space_group": "R-3", "cell": {"a": 5.42, "c": 15.013}, "sites": [["Ag", "3a", 0, 0, 0], ["Ir", "3b", 0, 0, 0.5], ["F", "18f", 0.0056, 0.2926, 0.4255]]}}, "notes_on_the_results": {"notes": ["Through its 6 F, Ag shares corners with 6 Ir. Through its 6 F, Ir shares corners with 6 Ag.", "The relaxed crystal is itself among the listed phases, one from OQMD.", "In its magnetic order, a distortion strains the crystal by up to 1.6% and shifts atoms by up to 0.04 Å, which is averaged out in the structure that is given. Before that averaging, Ir has 6 F (2 at 1.87 and 4 at 1.92 Å).", "Without a U, the gap in r²SCAN of a compound with moments on an open d shell can be several times too narrow.", "The two runs' gaps are 0.15 eV with the coupling and 0.26 eV without it. The gap with the coupling is given as it stands, so its difference from the ground state's own gap includes the change of PAW data. The run with the coupling was started afresh, and also from larger moments. The starts ended within 0.1 meV per atom of each other, and the first is given. The spins' common axis was held where it started, and another may be lower in energy.", "With spin–orbit coupling, Ir's spin density can point many ways within each atom, and r²SCAN has no unique form for that. The run with it takes the locally collinear form, which follows the spin's direction at each point. The gap and Ir's spin can depend strongly on that choice, and on the code. The projected form, which is our DFT code's default and takes only the spin along one axis, tends to give narrower gaps, and the multicollinear form wider ones. None is known to be the most accurate. We haven't tested this form's energies or densities of states against another code."]}, "run_times": {"relaxation_and_ground_state": ["The learned potential PET-MAD, first guess at the structure, which DFT may not use (8 atoms): 14 s on 4 vCPUs (Intel Xeon).", "Our DFT code, r²SCAN single point, 8 runs (8 atoms): from 6 s (245 k-points, light settings) to 15 s (400 k-points, spin-polarised, light settings) on 4 vCPUs (AMD EPYC), summing to 81 s.", "Our DFT code, r²SCAN single point, 14 runs (spin-polarised): from 9 s (8 atoms, 196 k-points, light settings) to 57 s (32 atoms, 100 k-points, light settings) on 16 vCPUs (AMD EPYC), summing to 5.8 min.", "Our DFT code, r²SCAN relaxation, 2 runs (spin-polarised): 15 s (8 atoms, 432 k-points, 7 steps) and 2.5 min (16 atoms, 196 k-points, 13 steps) on 16 vCPUs (AMD EPYC).", "Our DFT code, r²SCAN single point with band energies, 2 runs (16 atoms, 400 k-points, spin-polarised): 57 s (bands at 45 k-points) and 73 s (bands at 293 k-points) on 16 vCPUs (AMD EPYC).", "Our DFT code, r²SCAN single point with band energies (16 atoms, 75 k-points, bands at 15 k-points, spin-polarised): 65 s on 4 vCPUs (Intel Xeon).", "Our DFT code, r²SCAN+SOC single point with band energies, 2 runs (16 atoms, 75 k-points, bands at 15 k-points, with a search for the band edges over many further k-points): 5.8 to 10 min each on 4 vCPUs (Intel Xeon).", "Together these used 4.1 vCPU-hours."]}}